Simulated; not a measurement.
{"formula": "ZrVSn", "space_group": "I4/mmm", "property": "electric field gradients and quadrupole couplings", "method": {"name": "r²SCAN", "program": "dft", "known_error": "In our tests on 74 crystals, none a known magnet or with a U, 83 quadrupole couplings lay typically 10% from the measured ones, but small ones can be far off, and in four salts with nearly degenerate d orbitals Fe's Mössbauer splittings were mostly 1.6 to 3 times too large."}, "notes": ["The gradients are for atoms at rest. Vzz is the tensor's principal value of largest size. A coupling is the size of eQVzz/h, for the isotope's tabulated quadrupole moment Q (Stone, IAEA, INDC(NDS)-0833, 2021).", "Spin–orbit coupling is left out, which can move the gradients at and beside Sn. In our tests it moved some heavy elements' by next to nothing, and Bi's in Bi₂Se₃ by over half.", "The gradients are those of the magnetic state, whose order, uneven filling of the orbitals or slight distortion can give a site a gradient or an asymmetry that the structure's symmetry forbids. Where it makes a site's atoms differ, the largest is given. An NQR line leaves out the hyperfine field of that order, which would split it.", "The remaining notes are on the crystal's structure and ground state.", "r²SCAN's large moments on V made several metals' volumes over 5% too large in our tests."], "caution": "Some of these results are doubtful; see the notes after them.", "structure": {"cell": {"a": 3.996, "c": 15.203}, "sites": [["Zr", "4e", 0, 0, 0.1749], ["V", "4c", 0, 0.5, 0], ["Sn", "4e", 0, 0, 0.3699]], "relaxed_in": "r²SCAN", "starting_structure": "a calculated one from the Alexandria database"}, "values": {"sites": {"Zr": {"Vzz_1e21_V_per_m2": -3.38, "asymmetry": 0.0, "isotope": "91Zr", "quadrupole_coupling_size_MHz": 14.4, "highest_NQR_line_MHz": 4.31}, "V": {"Vzz_1e21_V_per_m2": -0.52, "asymmetry": 0.11, "Vzz_axis": "along c", "isotope": "51V", "quadrupole_coupling_size_MHz": 0.653, "highest_NQR_line_MHz": 0.14}, "Sn": {"Vzz_1e21_V_per_m2": -0.17, "asymmetry": 0.0}}}, "ground_state": {"method": "r²SCAN", "program": "dft", "energy_above_hull_meV_per_atom": 53, "magnetic_order": "antiferromagnetic"}, "notes_on_the_results": {"notes": ["By Löwdin's projections, V's d orbitals hold 3.89 electrons, and dxy + dx²−y² − (dxz + dyz)/2 − dz² is 0.00, with z along the axis of Vzz. These counts move charge from anions to cations, so they compare only between sites with like neighbours, and to about 0.03 electron. A positive imbalance makes Vzz more positive, but uneven p orbitals, which aren't counted, often outweigh it.", "At Zr and Sn, a coarser mesh of k-points may change the gradient by up to a quarter, or by 0.04 × 10²¹ V/m² where it is small.", "The remaining notes are on the crystal's structure and ground state.", "Only some starts reach its moments, and DFT often gives such a metal moments that the real one lacks, so this one's may not be real."]}, "run_times": {"this_property": ["r²SCAN single point with electric field gradients, 2 runs (6 atoms, spin-polarised): 27 s (1,728 k-points) and 87 s (3,456 k-points) on 16 vCPUs (Intel Xeon).", "r²SCAN single point (6 atoms, 784 k-points, spin-polarised): 18 s on 16 vCPUs (Intel Xeon).", "Together these used 35 vCPU-minutes."]}}